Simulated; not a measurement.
{"formula": "Ca6GeO8", "space_group": "Fm-3m", "property": "spin–orbit splittings at the band edges", "method": {"name": "r²SCAN with spin–orbit coupling", "program": "dft", "known_error": "In our tests on 11 semiconductors with no atom heavier than tellurium, r²SCAN's split-off energies were typically 5% under the measured ones (in Carrier and Wei, arXiv:cond-mat/0403409), while its gaps are usually too narrow, and its spin splittings have had only one test against measurement (Sakano et al., arXiv:1205.3005)."}, "notes": ["The bands, and so the gap, were made self-consistent with spin–orbit coupling, with no atom moved.", "The crystal has an inversion, which with time reversal keeps every level twofold, so no band's spins are split.", "The remaining notes are on the crystal's structure and ground state.", "The gap in r²SCAN is typically 20 to 30% too narrow, by our tests."], "structure": {"cell": {"a": 9.4}, "sites": [["Ca", "24d", 0, 0.25, 0.25], ["Ge", "4a", 0, 0, 0], ["O", "8c", 0.25, 0.25, 0.25], ["O", "24e", 0.2092, 0, 0]], "relaxed_in": "r²SCAN", "starting_structure": "a calculated one from the Alexandria database"}, "values": {"r²SCAN_gap_without_the_coupling_eV": 3.24, "r²SCAN_gap_with_the_coupling_eV": 3.23, "valence_top_at": "X", "conduction_bottom_at": "Γ", "valence_spin_splitting_meV": 0, "valence_spin_splitting_coefficient_α_eV_Å": 0, "conduction_spin_splitting_meV": 0, "conduction_spin_splitting_coefficient_α_eV_Å": 0}, "ground_state": {"method": "r²SCAN", "program": "dft", "energy_above_hull_meV_per_atom": 71, "magnetic_order": "none"}, "notes_on_the_results": {"notes": ["Without the coupling, neither edge is a threefold level that lies clear of the other bands, so no split-off energy is given."]}, "run_times": {"this_property": ["r²SCAN+SOC single point with band energies (15 atoms, 4×4×4 k-mesh, with a search for the band edges over many further k-points): 9 s on 16 vCPUs (AMD EPYC)."]}}